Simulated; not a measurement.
{"material": "amorphous AlTaO₄ on monolayer MoS₂", "family": "amorphous insulators on monolayer channels", "design": {"channel": "MoS2", "host": "Ta", "guest": "Al", "share": 0.5, "nitrogen": 0}, "what": "one periodic stack of amorphous AlTaO₄ and monolayer MoS₂, with two interfaces", "formula": "Al20Mo12Ta20H8O84S24", "method": "A stack is periodic, with one perfect trigonal prismatic sheet of 12 formula units between the two faces of a film of the insulator. The film was melted and quenched alone by the learned potential PET-MAD, with every mass set to 25 u, and four hydrogens on each face, which extra anions balance (two H₂O in an oxide). Restraints kept it within 21 Å, the anions apart, and each hydrogen on an anion near its face. That potential, with D3's dispersion, laid the sheet on the film and set the stack's height. Then r²SCAN+rVV10 relaxed its atoms for up to about eight steps at Γ, and r²SCAN at one other k-point lined up the sheet and the film's middle by the potentials at their atoms. The insulator's edges are medians over 6 cells of the glass alone, which PET-MAD quenched and r²SCAN relaxed. They are from PBE0 with 1/ε∞ of exact exchange, in one snapshot of PET-MAD's zero-point and 300 K vibrations. The sheet is cut from the 2H crystal, as r²SCAN+rVV10 relaxes that. Its edges are the free sheet's in HSE06, each moved as spin–orbit coupling moves r²SCAN's. The code is our DFT code, but for the crystal, the spin–orbit shifts and the glass's ε∞, which are VASP's.", "check_against_measurements": {"summary": "This method failed its check, against 20 barriers for holes by photoemission on MoS₂ and WS₂ of one or more layers. A change of insulator was 1.31 eV off (root mean square), where 0.5 was allowed and predicting no change gives 1.28. The values were 1.0 eV off, and the worst, one each of TiO₂ and ZnO, 2.5 eV. Three changes of channel on silica were 0.95 eV off, against 0.57. Six conduction edges by internal photoemission were from 0.4 eV too low to 1.4 eV too high. These figures are from before hydrogen was tethered to the anions in the melt. The channel's gap, which the barrier for electrons subtracts, is unchecked, as are the density, the permittivity and the bonds.", "properties": {}}, "caveats": ["The barriers rest on the dipoles of the film's faces, which the potential and the assumed amount of hydrogen set, and the standard errors leave that out. The potential feels no long-range field, and nothing keeps a film unpolarised. So a stack's barriers are for the film's middle, between faces whose own can differ by 2 eV. An insulator that is grown on a sheet may meet it quite differently, and its screening of the sheet's gap isn't included.", "A stack has a gap if r²SCAN gives it over 0.3 eV at its one k-point. The others are averaged in, and the mean is unsound if they are the majority.", "By our own rule, a cell is partly crystallised if its cations' strongest Bragg peak is over half a perfect crystal's. Glassy ones have 0.15 to 0.4 of it, and some lie between.", "The hybrid's gaps of these glasses can miss those of real films by about 2 eV either way. Silica's is 9.9 eV against a measured 8.9 (Afanas'ev and Stesmans, 2000).", "The quick quench leaves defects in some films, such as molecules of water, or silicon with under four anions."], "against_photoemission": "This very pair wasn't compared. In the check's Al₂O₃ on monolayer MoS₂, the insulator's conduction edge over the channel's valence edge is 0.31 eV above one group's measured value, and the barrier for holes is 0.61 eV below one group's measured value. In the check's Al₂O₃ on multilayer MoS₂, the barrier for holes is within 0.1 eV of the median of 2 series of measurements (whose values span 0.0 eV). In the check's Al₀.₅₇Hf₀.₄₃O₁.₇₂ on multilayer MoS₂, the barrier for holes is 0.18 eV below one group's measured value. In the check's Al₀.₇₁Hf₀.₂₉O₁.₆₅ on multilayer MoS₂, the barrier for holes is 0.25 eV below one group's measured value. This design may miss by another amount.", "this_stack": {"electron_barrier_ev": 1.695, "hole_barrier_ev": 2.578, "r2scan_gap_at_one_k_point_ev": 2.136}, "mean_of_all_stacks": {"electron_barrier_ev": 1.552, "hole_barrier_ev": 2.721, "percent_with_a_gap": 100.0}, "partly_crystallised": false, "strongest_bragg_peak_of_the_cations": 0.174, "closest_pair_across_without_hydrogen": {"atoms": "S–O", "angstrom": 3.03}, "hydrogens_on_no_anion": 0, "oxygens_with_two_or_more_hydrogens": 0, "quench_ps": 13.8, "structure_from_learned_potential": {"lattice_angstrom": [[11.0, 0.0, 0.0], [-5.5, 9.526, 0.0], [0.0, 0.0, 27.35]], "sites_fractional": [["Mo", 0.1588, 0.6759, 0.0624], ["S", 0.8249, 0.3421, 0.0063], ["S", 0.8269, 0.3439, 0.1199], ["Mo", 0.3236, 0.0081, 0.0636], ["S", 0.9918, 0.6757, 0.0058], ["S", 0.9929, 0.6769, 0.1193], ["Mo", 0.158, 0.1757, 0.0623], ["S", 0.8259, 0.8435, 0.0056], ["S", 0.8254, 0.8428, 0.1193], ["Mo", 0.326, 0.5119, 0.0617], ["S", 0.9914, 0.1762, 0.0056], ["S", 0.9924, 0.1763, 0.1194], ["Mo", 0.4928, 0.8428, 0.0627], ["S", 0.1577, 0.5093, 0.0053], ["S", 0.1599, 0.5103, 0.1191], ["Mo", 0.4929, 0.3439, 0.0627], ["S", 0.159, 0.0089, 0.0058], ["S", 0.1571, 0.0095, 0.1199], ["Mo", 0.6589, 0.6766, 0.0623], ["S", 0.3258, 0.3435, 0.0055], ["S", 0.3263, 0.3461, 0.1174], ["Mo", 0.8253, 0.0094, 0.0627], ["S", 0.4935, 0.678, 0.0052], ["S", 0.4924, 0.6765, 0.1191], ["Mo", 0.6591, 0.1758, 0.0634], ["S", 0.3263, 0.8438, 0.006], ["S", 0.3254, 0.8414, 0.1198], ["Mo", 0.826, 0.5094, 0.0628], ["S", 0.49, 0.1748, 0.0077], ["S", 0.4913, 0.1766, 0.1203], ["Mo", 0.992, 0.8425, 0.0625], ["S", 0.6597, 0.5093, 0.0058], ["S", 0.6595, 0.5111, 0.1193], ["Mo", 0.9923, 0.343, 0.0627], ["S", 0.6592, 0.0104, 0.0061], ["S", 0.6589, 0.0083, 0.1199], ["Al", 0.2243, 0.1579, 0.8523], ["O", 0.2692, 0.0509, 0.7028], ["O", 0.2007, 0.8845, 0.7803], ["Ta", 0.6761, 0.9563, 0.6424], ["Ta", 0.6141, 0.9191, 0.7804], ["O", 0.1663, 0.4462, 0.3963], ["Ta", 0.0025, 0.2098, 0.7725], ["Al", 0.1352, 0.7204, 0.5148], ["O", 0.9703, 0.9357, 0.3403], ["O", 0.5018, 0.3875, 0.4442], ["Ta", 0.083, 0.9975, 0.685], ["O", 0.5188, 0.8748, 0.6024], ["Ta", 0.6138, 0.5528, 0.4031], ["O", 0.0823, 0.8595, 0.5232], ["O", 0.6648, 0.6809, 0.341], ["O", 0.6154, 0.1823, 0.9191], ["Ta", 0.3309, 0.6169, 0.401], ["O", 0.3374, 0.8055, 0.5189], ["O", 0.0707, 0.1395, 0.6524], ["O", 0.2686, 0.4751, 0.2741], ["O", 0.24, 0.2407, 0.2199], ["O", 0.7701, 0.9886, 0.289], ["O", 0.1591, 0.4245, 0.7795], ["O", 0.6294, 0.7928, 0.5284], ["O", 0.7266, 0.227, 0.2481], ["O", 0.1955, 0.7845, 0.8706], ["O", 0.0913, 0.5195, 0.5182], ["O", 0.9238, 0.7234, 0.817], ["O", 0.0652, 0.8946, 0.6305], ["O", 0.5159, 0.375, 0.543], ["O", 0.4256, 0.1431, 0.2718], ["O", 0.4483, 0.4736, 0.7884], ["O", 0.9552, 0.1745, 0.3578], ["O", 0.5234, 0.1043, 0.5412], ["O", 0.2807, 0.3576, 0.5944], ["Al", 0.0014, 0.7817, 0.5802], ["Ta", 0.355, 0.2016, 0.4305], ["O", 0.1032, 0.9872, 0.8566], ["O", 0.8996, 0.4026, 0.4281], ["Ta", 0.3434, 0.5392, 0.7589], ["O", 0.7409, 0.9283, 0.3957], ["O", 0.7029, 0.7944, 0.7839], ["O", 0.3964, 0.0715, 0.4559], ["O", 0.9303, 0.8293, 0.7175], ["Ta", 0.6702, 0.4091, 0.6856], ["O", 0.776, 0.1509, 0.6349], ["O", 0.355, 0.2258, 0.8987], ["Ta", 0.5046, 0.2004, 0.8768], ["Al", 0.0759, 0.1137, 0.357], ["O", 0.6395, 0.9185, 0.7076], ["O", 0.0277, 0.1623, 0.5485], ["Ta", 0.8258, 0.1913, 0.2994], ["O", 0.0645, 0.0972, 0.749], ["O", 0.2607, 0.2402, 0.4947], ["O", 0.5921, 0.9307, 0.8473], ["O", 0.2593, 0.7285, 0.4237], ["O", 0.5083, 0.012, 0.7592], ["Al", 0.0961, 0.2473, 0.6031], ["Al", 0.9275, 0.4646, 0.4876], ["O", 0.5281, 0.2767, 0.7294], ["Al", 0.3754, 0.2538, 0.3053], ["O", 0.4291, 0.4956, 0.3718], ["Ta", 0.7829, 0.878, 0.3367], ["Al", 0.8817, 0.489, 0.3741], ["Al", 0.7029, 0.6853, 0.6119], ["O", 0.377, 0.5468, 0.518], ["O", 0.5951, 0.9588, 0.4688], ["O", 0.6723, 0.5653, 0.6609], ["Ta", 0.6826, 0.8505, 0.4612], ["O", 0.966, 0.2715, 0.7153], ["O", 0.1554, 0.1443, 0.4157], ["Ta", 0.442, 0.7178, 0.5519], ["O", 0.7171, 0.4805, 0.3778], ["O", 0.4867, 0.4238, 0.2857], ["O", 0.404, 0.0216, 0.8439], ["O", 0.1972, 0.209, 0.3113], ["Al", 0.1593, 0.2957, 0.2618], ["O", 0.9786, 0.2285, 0.4551], ["Ta", 0.6152, 0.2885, 0.5597], ["Al", 0.0984, 0.8401, 0.8357], ["O", 0.7568, 0.7006, 0.444], ["Al", 0.3632, 0.3848, 0.5341], ["Al", 0.3594, 0.5157, 0.6296], ["O", 0.89, 0.3533, 0.3409], ["O", 0.3462, 0.5061, 0.6924], ["O", 0.8228, 0.6819, 0.5741], ["O", 0.5518, 0.7156, 0.2559], ["O", 0.7892, 0.3704, 0.53], ["O", 0.0933, 0.8737, 0.4244], ["O", 0.2963, 0.9044, 0.3473], ["O", 0.9692, 0.6384, 0.4793], ["Al", 0.4579, 0.9812, 0.4926], ["Al", 0.9606, 0.796, 0.4674], ["O", 0.3497, 0.197, 0.7999], ["Ta", 0.3574, 0.0469, 0.7635], ["O", 0.6149, 0.3446, 0.8332], ["O", 0.0821, 0.6769, 0.5815], ["O", 0.2854, 0.6093, 0.6014], ["Al", 0.9838, 0.3187, 0.3972], ["Al", 0.5304, 0.371, 0.7838], ["O", 0.9837, 0.2483, 0.2593], ["O", 0.4325, 0.7299, 0.7731], ["O", 0.3978, 0.2053, 0.3653], ["Al", 0.9027, 0.3065, 0.663], ["O", 0.1186, 0.2389, 0.8411], ["O", 0.9015, 0.939, 0.477], ["Ta", 0.4519, 0.9962, 0.3072], ["O", 0.518, 0.6869, 0.4359], ["O", 0.6996, 0.5227, 0.7534], ["O", 0.0364, 0.3733, 0.6168], ["O", 0.4539, 0.8909, 0.2592], ["O", 0.8437, 0.421, 0.6815], ["Al", 0.1563, 0.7901, 0.3872], ["O", 0.7735, 0.8649, 0.6295], ["O", 0.5213, 0.6263, 0.6026], ["O", 0.8126, 0.0859, 0.7878], ["O", 0.0194, 0.6469, 0.3603], ["Ta", 0.0504, 0.1318, 0.4832], ["Ta", 0.4468, 0.5681, 0.2999], ["O", 0.6049, 0.2936, 0.6286], ["Al", 0.1081, 0.5335, 0.5824], ["Ta", 0.812, 0.718, 0.767], ["O", 0.6327, 0.0943, 0.3337], ["O", 0.3939, 0.6947, 0.3406], ["H", 0.2976, 0.3055, 0.1951], ["H", 0.5243, 0.7888, 0.2516], ["H", 0.7719, 0.263, 0.2171], ["H", 0.4915, 0.1881, 0.2454], ["H", 0.1791, 0.7688, 0.9051], ["H", 0.3387, 0.9241, 0.8583], ["H", 0.1616, 0.3373, 0.8491], ["H", 0.6133, 0.9913, 0.8755]]}, "structure_after_r2scan": {"lattice_angstrom": [[11.0, 0.0, 0.0], [-5.5, 9.526, 0.0], [0.0, 0.0, 27.35]], "sites_fractional": [["Mo", 0.1103, 0.7263, 0.08], ["S", 0.7769, 0.3927, 0.0231], ["S", 0.7781, 0.3925, 0.1372], ["Mo", 0.2767, 0.0596, 0.0803], ["S", 0.9434, 0.726, 0.0229], ["S", 0.944, 0.7265, 0.1372], ["Mo", 0.11, 0.2259, 0.0799], ["S", 0.7769, 0.8928, 0.023], ["S", 0.7771, 0.8927, 0.1373], ["Mo", 0.2773, 0.5608, 0.0796], ["S", 0.9434, 0.2257, 0.0228], ["S", 0.9436, 0.2262, 0.1371], ["Mo", 0.4442, 0.8932, 0.0801], ["S", 0.1103, 0.5601, 0.0226], ["S", 0.1108, 0.5599, 0.137], ["Mo", 0.444, 0.393, 0.0803], ["S", 0.1106, 0.0595, 0.0229], ["S", 0.1096, 0.0593, 0.1372], ["Mo", 0.6104, 0.7261, 0.0802], ["S", 0.2775, 0.393, 0.0228], ["S", 0.2761, 0.3948, 0.1363], ["Mo", 0.7769, 0.0593, 0.0802], ["S", 0.4447, 0.7272, 0.0228], ["S", 0.4437, 0.7264, 0.1372], ["Mo", 0.6108, 0.2258, 0.08], ["S", 0.2774, 0.8935, 0.023], ["S", 0.2771, 0.8926, 0.1372], ["Mo", 0.7772, 0.5594, 0.0803], ["S", 0.4437, 0.2263, 0.0234], ["S", 0.4446, 0.2255, 0.1372], ["Mo", 0.9437, 0.8929, 0.08], ["S", 0.6104, 0.5591, 0.0231], ["S", 0.6106, 0.5598, 0.1374], ["Mo", 0.9443, 0.393, 0.0799], ["S", 0.6107, 0.0596, 0.023], ["S", 0.6104, 0.059, 0.1375], ["Al", 0.2272, 0.1575, 0.845], ["O", 0.2889, 0.0415, 0.6984], ["O", 0.2221, 0.8852, 0.7798], ["Ta", 0.6935, 0.9458, 0.6322], ["Ta", 0.6248, 0.9066, 0.7699], ["O", 0.1711, 0.4206, 0.3989], ["Ta", 0.0105, 0.1919, 0.7608], ["Al", 0.1582, 0.6975, 0.4977], ["O", 0.9553, 0.9079, 0.3229], ["O", 0.5119, 0.3442, 0.4355], ["Ta", 0.1058, 0.9827, 0.6755], ["O", 0.5354, 0.8474, 0.5951], ["Ta", 0.6348, 0.5271, 0.4025], ["O", 0.1067, 0.8439, 0.5101], ["O", 0.6754, 0.6476, 0.3465], ["O", 0.596, 0.2208, 0.9319], ["Ta", 0.3279, 0.5939, 0.4084], ["O", 0.3734, 0.793, 0.5121], ["O", 0.0925, 0.1267, 0.6448], ["O", 0.2906, 0.4746, 0.2771], ["O", 0.2891, 0.2532, 0.2308], ["O", 0.765, 0.9858, 0.2838], ["O", 0.1739, 0.4063, 0.7628], ["O", 0.6621, 0.7932, 0.5225], ["O", 0.7419, 0.2303, 0.2484], ["O", 0.1854, 0.7646, 0.8697], ["O", 0.1083, 0.4962, 0.5087], ["O", 0.9374, 0.7278, 0.8094], ["O", 0.1047, 0.8906, 0.6198], ["O", 0.5383, 0.3571, 0.5353], ["O", 0.4159, 0.1132, 0.2646], ["O", 0.4658, 0.4693, 0.779], ["O", 0.9563, 0.1473, 0.3548], ["O", 0.5321, 0.0865, 0.5377], ["O", 0.3028, 0.3373, 0.5847], ["Al", 0.0386, 0.7742, 0.5695], ["Ta", 0.3624, 0.1668, 0.4203], ["O", 0.114, 0.9859, 0.8522], ["O", 0.9063, 0.3723, 0.4266], ["Ta", 0.3602, 0.5278, 0.7462], ["O", 0.7364, 0.8928, 0.3845], ["O", 0.7187, 0.7862, 0.7675], ["O", 0.4036, 0.0406, 0.4487], ["O", 0.9574, 0.8106, 0.7063], ["Ta", 0.6885, 0.397, 0.6811], ["O", 0.7889, 0.1403, 0.6186], ["O", 0.351, 0.2404, 0.8919], ["Ta", 0.506, 0.2173, 0.8788], ["Al", 0.0652, 0.0734, 0.3507], ["O", 0.6515, 0.9265, 0.6973], ["O", 0.0494, 0.1356, 0.5423], ["Ta", 0.8409, 0.1828, 0.2949], ["O", 0.0704, 0.0751, 0.7401], ["O", 0.2786, 0.2134, 0.4851], ["O", 0.6007, 0.9002, 0.8381], ["O", 0.2369, 0.6989, 0.4337], ["O", 0.5222, 0.0058, 0.7569], ["Al", 0.1185, 0.2321, 0.5948], ["Al", 0.936, 0.4398, 0.4853], ["O", 0.5484, 0.2671, 0.7278], ["Al", 0.3693, 0.2327, 0.2928], ["O", 0.4379, 0.4892, 0.3819], ["Ta", 0.7638, 0.8428, 0.3222], ["Al", 0.9041, 0.4695, 0.3731], ["Al", 0.7326, 0.6771, 0.6048], ["O", 0.3973, 0.5202, 0.5072], ["O", 0.6351, 0.9777, 0.4643], ["O", 0.7015, 0.5566, 0.6542], ["Ta", 0.6981, 0.8518, 0.4539], ["O", 0.9679, 0.2427, 0.7023], ["O", 0.1614, 0.1105, 0.4077], ["Ta", 0.4704, 0.6977, 0.5402], ["O", 0.741, 0.4591, 0.3775], ["O", 0.4951, 0.4105, 0.2952], ["O", 0.4304, 0.0371, 0.8445], ["O", 0.197, 0.1912, 0.3114], ["Al", 0.1762, 0.2973, 0.2656], ["O", 0.9867, 0.1949, 0.4514], ["Ta", 0.6294, 0.2683, 0.5579], ["Al", 0.1102, 0.8376, 0.833], ["O", 0.7548, 0.6695, 0.4458], ["Al", 0.3819, 0.3586, 0.5242], ["Al", 0.3887, 0.4987, 0.6183], ["O", 0.9106, 0.3369, 0.3394], ["O", 0.3761, 0.4926, 0.681], ["O", 0.8585, 0.6843, 0.5673], ["O", 0.5949, 0.7221, 0.2767], ["O", 0.8077, 0.3515, 0.5312], ["O", 0.0712, 0.8378, 0.4128], ["O", 0.3178, 0.8879, 0.3555], ["O", 0.9701, 0.6099, 0.4744], ["Al", 0.4814, 0.9702, 0.488], ["Al", 0.9593, 0.7664, 0.4626], ["O", 0.3603, 0.1938, 0.7954], ["Ta", 0.3751, 0.0468, 0.7607], ["O", 0.625, 0.3548, 0.834], ["O", 0.1151, 0.6669, 0.5691], ["O", 0.3124, 0.589, 0.59], ["Al", 0.9902, 0.289, 0.3953], ["Al", 0.5514, 0.37, 0.7796], ["O", 0.0015, 0.2417, 0.2563], ["O", 0.4471, 0.7201, 0.7593], ["O", 0.4034, 0.1631, 0.3524], ["Al", 0.9162, 0.2897, 0.6499], ["O", 0.1163, 0.2308, 0.8306], ["O", 0.9109, 0.915, 0.4692], ["Ta", 0.4616, 0.0082, 0.3155], ["O", 0.517, 0.701, 0.441], ["O", 0.7211, 0.5125, 0.7475], ["O", 0.059, 0.3593, 0.607], ["O", 0.4668, 0.8905, 0.268], ["O", 0.8572, 0.4021, 0.6715], ["Al", 0.1594, 0.7644, 0.3853], ["O", 0.792, 0.8518, 0.6264], ["O", 0.5505, 0.606, 0.5908], ["O", 0.8211, 0.0708, 0.7785], ["O", 0.0461, 0.6179, 0.3542], ["Ta", 0.0666, 0.1028, 0.4767], ["Ta", 0.4616, 0.5579, 0.3104], ["O", 0.6037, 0.275, 0.6263], ["Al", 0.1359, 0.5212, 0.5724], ["Ta", 0.8322, 0.7113, 0.7564], ["O", 0.6413, 0.0946, 0.3373], ["O", 0.3833, 0.6712, 0.3487], ["H", 0.3529, 0.3245, 0.2086], ["H", 0.5207, 0.8436, 0.2616], ["H", 0.7782, 0.2863, 0.2191], ["H", 0.439, 0.1154, 0.2305], ["H", 0.1577, 0.7392, 0.903], ["H", 0.3907, 0.9417, 0.8572], ["H", 0.1571, 0.3297, 0.8374], ["H", 0.6449, 0.9529, 0.8672]]}, "definitions": "The barrier for holes is the channel's valence edge less the insulator's, and that for electrons is the insulator's conduction edge less the channel's. By our own rule, the glass's valence edge passes over one filled level for every 20 anions, which in oxides usually puts it 0.2 to 0.7 eV under the highest, and with nitrogen can put it further. Its conduction edge passes over up to as many empty levels that are spread over fewer than ten atoms.", "run_times": ["r²SCAN and HSE06 on the channel in our DFT code, 2 runs (3 to 12 atoms): 8 to 30 s each on 16 vCPUs (AMD EPYC, Intel Xeon).", "melt, quench and vibrations of the glass with PET-MAD, 6 runs (108 atoms): 1,697 to 1,790 s each on 4 vCPUs (AMD EPYC).", "r²SCAN relaxation of the glass in our DFT code, 6 runs (108 atoms): 125 to 575 s each on 16 vCPUs (AMD EPYC).", "levels of the glass in our DFT code, once with HSE06 and twice with dielectric-dependent PBE0, 6 runs (108 atoms): 189 to 618 s each on 16 vCPUs (AMD EPYC, Intel Xeon).", "melt and quench of the film with PET-MAD, 16 runs (132 atoms): 754 to 1,590 s each on 4 vCPUs (Intel Xeon).", "relaxation of the sheet on the film with PET-MAD and D3, 16 runs (168 atoms): 228 to 507 s each on 4 vCPUs (AMD EPYC, Intel Xeon).", "r²SCAN+rVV10 relaxation of the stack in our DFT code, 16 runs (168 atoms): 55 to 116 s each on 16 vCPUs (AMD EPYC, Intel Xeon)."]}